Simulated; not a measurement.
{"formula": "CsAgTiO3", "space_group": "C2/c", "property": "effective masses", "method": {"name": "r²SCAN without spin–orbit coupling or phonons, as the bare bands' conductivity masses, averaged over each edge's carriers at 300 K", "program": "The DFT code and BoltzTraP2 26.3.1", "known_error": "In our tests against HSE06 with spin–orbit coupling, r²SCAN's mean masses were 8% off for the electrons of 12 semiconductors and 13% off for the holes of nine, which were mostly too light."}, "notes": ["A carrier's mass is the harmonic mean over directions.", "The distance to the next band is the least at one k-point, among the states within 0.1 eV of the edge.", "The remaining notes are on the crystal's structure and ground state.", "r²SCAN puts Cu's and Ag's filled d levels too high, so such a compound's gap is typically 0.8 to 1.5 eV too narrow, and can close."], "values": {"electron_mass_mₑ": 0.68, "electron_masses_by_direction_mₑ": {"at 9° from the normal to the bc plane": 0.32, "along b": 1.3, "at 9° from c": 1.8}, "electron_density_of_states_mass_mₑ": 0.88, "effective_density_of_conduction_states_at_300_K_per_cm3": 2.1e+19, "conduction_bottom_at": "Γ", "distance_to_the_next_conduction_band_eV": 1.1, "hole_mass_mₑ": 1.9, "hole_masses_by_direction_mₑ": {"at 11° from a": 1.1, "at 11° from the normal to the ab plane": 1.7, "along b": 12}, "hole_density_of_states_mass_mₑ": 2.5, "effective_density_of_valence_states_at_300_K_per_cm3": 1e+20, "valence_top_at": "Γ", "distance_to_the_next_valence_band_eV": 0.66}, "structure": {"cell": {"a": 6.471, "b": 12.685, "c": 5.616, "beta": 100.86}, "sites": [["Cs", "4e", 0, 0.2547, 0.25], ["Ag", "4e", 0, 0.5322, 0.25], ["Ti", "4e", 0, 0.9527, 0.25], ["O", "4e", 0, 0.817, 0.25], ["O", "8f", 0.1901, 0.0182, 0.0694]], "relaxed_in": "r²SCAN", "starting_structure": "a calculated one, made by putting other elements into a structure from the Materials Project or the Crystallography Open Database and relaxing it with the learned potential PET-OMat"}, "ground_state": {"method": "r²SCAN", "program": "dft", "energy_above_hull_meV_per_atom": 44, "magnetic_order": "none"}, "run_times": {"this_property": ["r²SCAN single point with band energies, 5 runs (12 atoms, 45 k-points): from 9 s (bands at 320 k-points) to 19 s (bands at 276 k-points) on 16 vCPUs, summing to 68 s.", "r²SCAN single point with band energies (12 atoms, 45 k-points, bands at 61 k-points): 21 s on 4 vCPUs (Intel Xeon).", "BoltzTraP2, band interpolation and Boltzmann transport (12 atoms, 2 bands, 646 irreducible k-points): 20 s on 4 vCPUs (AMD EPYC).", "Together these used 21 vCPU-minutes."]}}